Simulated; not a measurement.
{"material": "amorphous Fe₇₁Hf₁₄Co₉Si₆", "nominal_atomic_percent": {"Co": 9.0, "Fe": 71.0, "Hf": 14.0, "Si": 6.0}, "how_its_cells_were_made": "The learned potential PET-OMat-S 1.0 cooled 4 melts of about 100 atoms (starting temperature 1900 to 2100 K) at 21 to 23 K/ps, with its pressure corrected to DFT's, to 45% of their starting temperature, and then to 300 K in a few ps. VASP, in r²SCAN at one k-point, with collinear spin from a ferromagnetic start, then relaxed each glass's atoms and volume at 0 K. So fast a quench leaves more disorder than a real glass has, and the composition may really crystallise or unmix.", "cell": "Number 3 of 4. One cell's values scatter about the glass's.", "atoms_in_the_cell": {"Co": 8, "Fe": 70, "Hf": 14, "Si": 6}, "structure": {"method": "A learned potential's quench, relaxed in r²SCAN by VASP.", "cubic_cell_side_angstrom": 10.87, "positions_angstrom": {"Co": [[4.19, 1.79, 3.04], [0.26, 3.17, 7.32], [5.64, 4.98, 4.71], [1.49, 5.26, 6.94], [3.03, 7.62, 0.22], [8.12, 8.35, 7.75], [0.12, 2.19, 9.64], [7.42, 2.97, 4.15]], "Fe": [[1.4, 4.7, 2.7], [1.61, 7.08, 2.21], [6.24, 6.32, 2.84], [7.46, 1.65, 6.23], [2.4, 3.04, 6.25], [2.3, 5.84, 4.8], [3.83, 1.91, 7.69], [6.99, 9.11, 1.98], [5.15, 1.97, 0.93], [8.04, 5.33, 4.57], [6.92, 2.39, 10.17], [4.04, 5.46, 9.67], [3.18, 7.67, 6.68], [10.41, 7.36, 7.82], [7.38, 9.84, 6.01], [7.56, 0.27, 8.29], [8.3, 5.95, 7.89], [0.77, 3.43, 0.68], [4.14, 7.84, 8.96], [10.82, 1.11, 1.14], [6.27, 6.89, 6.67], [2.81, 9.75, 9.96], [3.73, 5.87, 2.69], [5.38, 8.86, 10.85], [0.68, 7.97, 10.32], [8.18, 5.11, 10.33], [8.93, 7.42, 5.56], [7.54, 9.28, 9.99], [10.79, 10.78, 3.46], [0.79, 7.5, 5.88], [9.78, 9.55, 8.92], [9.35, 3.12, 5.67], [8.68, 0.68, 2.28], [6.05, 4.37, 0.42], [2.39, 8.25, 4.16], [6.52, 7.02, 9.34], [9.1, 0.75, 10.19], [4.37, 10.69, 1.3], [6.93, 0.25, 0.65], [5.85, 9.08, 7.8], [0.41, 1.49, 5.44], [2.18, 3.62, 9.09], [3.6, 9.98, 7.47], [6.05, 2.49, 7.89], [9.7, 0.99, 7.45], [8.99, 0.88, 4.71], [4.48, 3.09, 9.64], [6.29, 4.69, 8.81], [10.04, 5.28, 6.44], [4.62, 9.33, 5.37], [0.57, 10.58, 10.14], [7.46, 7.09, 0.77], [4.52, 6.92, 4.84], [9.19, 3.09, 0.31], [6.67, 8.1, 4.44], [5.26, 2.63, 5.43], [7.05, 4.26, 6.48], [5.06, 6.51, 0.63], [2.47, 1.4, 10.76], [5.54, 3.73, 2.8], [1.79, 5.7, 0.15], [1.88, 10.07, 5.57], [10.38, 5.85, 3.97], [2.03, 6.61, 8.67], [8.62, 9.52, 3.86], [1.42, 8.93, 7.96], [7.93, 4.87, 2.14], [3.44, 1.02, 5.48], [10.76, 8.26, 3.62], [3.44, 3.81, 4.16]], "Hf": [[8.65, 3.1, 8.37], [10.18, 5.97, 1.24], [6.22, 0.28, 3.76], [4.18, 4.86, 7.08], [9.84, 3.12, 2.98], [10.19, 9.73, 6.15], [9.57, 9.26, 1.11], [1.76, 1.92, 3.08], [1.73, 9.78, 1.59], [1.54, 0.82, 7.9], [10.7, 5.06, 9.27], [5.06, 0.33, 9.5], [4.53, 8.4, 2.57], [3.37, 3.81, 1.06]], "Si": [[7.31, 2.51, 1.77], [3.39, 10.52, 3.61], [5.49, 0.4, 6.67], [0.73, 3.93, 4.91], [9.1, 7.35, 9.87], [8.52, 7.27, 3.0]]}}, "density": {"method": "The volume that VASP's r²SCAN gave after the learned potential's quench.", "known_error": "Against 31 measured amorphous metals it was 3% high on average, and its root-mean-square error in a change was 9%.", "g_per_cm3": 9.11}}